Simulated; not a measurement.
{"formula": "Ba2GeSb4S10", "space_group": "P4_2/mbc", "property": "point defect", "of": {"defect": "Te on Sb's site", "site": ["Sb", "8h", 0.1309, 0.4126, 0]}, "method": {"name": "r²SCAN+rVV10 supercell at one k-point, searched from several starting structures in PBEsol, corrected for its size, and set against HSE06's band edges", "program": "VASP 6.6.1, with our DFT code for the band edges and the permittivity, and pydefect 0.10.1 for the correction"}, "notes": ["Only the nearest neighbours are listed, so longer bonds may be left out.", "The remaining notes are on the crystal's structure and ground state.", "The gap in r²SCAN+rVV10 is typically 20 to 30% too narrow, by our tests."], "caution": "Some of these results are doubtful; see the notes after them.", "structure": {"cell": {"a": 11.393, "c": 13.569}, "sites": [["Ba", "8g", 0.2334, 0.7334, 0.25], ["Ge", "4b", 0, 0, 0.25], ["Sb", "8h", 0.039, 0.845, 0], ["Sb", "8h", 0.1309, 0.4126, 0], ["S", "8h", 0.2306, 0.7437, 0], ["S", "16i", 0.0192, 0.1531, 0.3492], ["S", "16i", 0.021, 0.3185, 0.1335]], "relaxed_in": "r²SCAN+rVV10", "starting_structure": "a measured one from the Crystallography Open Database"}, "values": {"host_band_gap_eV": 1.85, "stable_charges": [1, -1], "further_charges_may_be_stable": true, "transition_levels": [{"charges": "+1/-1", "above_valence_band_eV": 1.03, "below_conduction_band_eV": 0.83}], "formation_energy_with_fermi_level_at_valence_band_top_eV": {"+1": -0.57, "-1": 1.48}, "formation_energy_with_fermi_level_in_mid_gap_eV": 0.35, "growth_for_these_energies": {"favours_the_defect": "most", "chemical_potentials_from_elements_at_0_K_eV": {"Te": 0.0, "Sb": -0.84}, "in_equilibrium_with": ["elemental S", "elemental Te", "solid BaGeS₃ from the Materials Project", "solid BaTeS₃ from the Materials Project"]}}, "ground_state": {"method": "r²SCAN+rVV10", "program": "our DFT code", "energy_above_hull_meV_per_atom": 0, "magnetic_order": "none"}, "notes_on_the_results": {"notes": ["Charges from +1 to −1 were calculated, in a supercell of 68 atoms whose images lie 11.4 Å apart. There, at one mean-value k-point, away from Γ, VASP relaxed ten defect structures with PBEsol, and then, with r²SCAN+rVV10, the best at each charge that the defect held. A relaxation stops, often at its first step in the second functional, once it is predicted to gain under 4 meV more in the first or 8 meV in the second, and that gain is counted. One that runs out of steps may have up to 50 meV left. The size correction (after Kumagai and Oba) uses a static permittivity of 18 to 26 by axis. Of two sites it is on the one that is lowest at a charge of +1, by 0.07 eV in PBEsol. Its other charges were started only there, and on another site its levels may differ.", "Aligned by the mean electrostatic potential, HSE06's valence-band top lies 0.27 eV below r²SCAN+rVV10's, and its conduction-band bottom 0.18 eV above r²SCAN+rVV10's, whose gap is 1.41 eV with the supercell's settings. These values leave out spin–orbit coupling, which hardly changes the ground state's gap. Unless it is said below, a deep level stays put while those edges move, so its depth changes by that edge's shift.", "The level (+1/−1) takes more than one electron at once, but there the charge 0 lies 0.01 eV higher with its electron self-trapped (and its self-interaction taken out), so near that a negative U isn't shown.", "At a charge of +1, it has 3 S at 2.36 to 2.43 Å, where Sb had 3 S at 2.45 to 2.49 Å. At a charge of −1, it has 2 S at 2.43 Å and 1 Sb at 2.94 Å, where Sb had 3 S at 2.45 to 2.49 Å (of which 1 S is now 3.30 Å away), and lies 0.6 Å off the site.", "The following capture's numbers are only for information, and aren't settled, since one of its two states is never stable. At a charge of 0 the defect can capture a hole from the valence-band top, which frees 1.04 eV. The atoms then move, by 5.0 amu^½ Å in mass-weighted distance, and give 0.67 eV to phonons, so the emission peaks at 0.38 eV. Of that relaxation, 0.13 eV is the correction for the cell's size, mostly for the ions' polarisation beyond it. The motion and its forces are only those within the cell. By the forces that set off that motion, the phonons' mean energy is 19 meV, and so the Huang–Rhys factor is 34. That makes the band 0.27 eV wide at half its height in the cold, and 0.45 eV at 300 K. The two states' parabolas cross 0.05 eV up, which is the classical barrier to capture without light. Any error in HSE06's gap passes into these energies. This capture is at the level (+1/0), 1.04 eV above the valence-band top and 0.81 eV below the conduction-band bottom. That isn't among the levels above, since the state at a charge of 0 misses being stable by 0.01 eV where it comes nearest. In that state the electron traps itself. 32% of its orbital is on one Te, with 31% in all on two S and 7% on one Sb, up to 5.7 Å away. The Te's 3 bonds to S, of 2.36 to 2.43 Å, lengthen by between 0.02 and 0.36 Å. The Te moves 0.37 Å relative to those neighbours.", "With the Fermi level at the valence-band top, the formation energy is 0.47 eV at a charge of 0. By these runs that charge is never stable.", "With the Fermi level less than 0.57 eV above the valence-band top, or less than 0.37 eV below the conduction-band bottom, its energy is below zero, so it would form until it had pushed the Fermi level back."], "on_the_method": {"known_error": "Twenty donors' levels were 0.15 eV from measured ones on average, but the seven deeper than 0.1 eV were 0.4 off and the worst 1.4; formation energies were 0.5 eV off for Schottky and Frenkel pairs, nearly all in halides, and a like calculation of neutral oxygen vacancies was 0.8 eV off."}}, "run_times": {"this_property": ["Our DFT code, r²SCAN single point, 2 runs (68 atoms): 13 s (8 k-points) and 27 s (36 k-points) on 16 vCPUs (AMD EPYC).", "Our DFT code, r²SCAN single point with band energies, 3 runs (68 atoms): from 19 s (8 k-points, bands at 3 k-points) to 44 s (8 k-points, bands at 21 k-points) on 16 vCPUs (AMD EPYC), summing to 94 s.", "Our DFT code, HSE06 single point (68 atoms, 2 k-points): 6.5 min on 32 vCPUs (AMD EPYC).", "Our DFT code, r²SCAN DFPT Γ-point phonons, permittivity and Born charges with their ground state (68 atoms, 3×3×3 k-mesh, further k-points of its own for the field's response): 12 min on 16 vCPUs (AMD EPYC).", "pydefect, finite-size charge corrections, 15 runs: 2 to 3 s each on 4 vCPUs, summing to 35 s.", "Its runs, timed or not, include those on the perfect crystal, and any on an element, but not those behind its hull of competing phases."]}}